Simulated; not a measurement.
{"formula": "Pb5MnS6", "space_group": "C2/m", "property": "refractive index and optical absorption", "method": {"name": "r²SCAN+rVV10 by independent particles, moved to HSE06's gap, without excitons, local fields, phonons or spin–orbit coupling", "program": "dft", "known_error": "We have no test on magnets, and in our tests on 54 other crystals with direct gaps over 1.2 eV, it missed the refractive index measured below the gap by 3% on average."}, "notes": ["In a magnet one shift for all transitions is crude, and those within an ion's own shell, which colour many such crystals, are missing. If p, d or f levels of Pb form a band edge, spin–orbit coupling mixes them, which can brighten a weak or forbidden transition, though not one that parity forbids, and can shrink the spread between polarisations.", "The onsets share the error of HSE06's gap. In our tests on 44 magnetic insulators of 3d metals, HSE06 missed the measured gap, mostly an edge of absorption, by 0.7 eV on average, and was usually too wide.", "The remaining notes are on the crystal's structure and ground state.", "Without spin–orbit coupling, the gap in r²SCAN+rVV10 of a compound of Pb, Bi or Po can be far wider than the real one, as it is in PbTe and Bi₂Te₃.", "With spin–orbit coupling a gap in r²SCAN+rVV10 is usually too narrow, so it needn't be nearer the real one than the gap without.", "r²SCAN+rVV10 can choose the wrong magnetic order, or give one to a crystal that really has none."], "caution": "Some of these results are doubtful; see the notes after them.", "structure": {"cell": {"a": 7.169, "b": 12.27, "c": 7.14, "beta": 109.36}, "sites": [["Pb", "2a", 0, 0, 0], ["Pb", "4g", 0, 0.3345, 0], ["Pb", "4h", 0, 0.1689, 0.5], ["Mn", "2d", 0, 0.5, 0.5], ["S", "4i", 0.2722, 0, 0.7482], ["S", "8j", 0.2253, 0.3491, 0.7259]], "relaxed_in": "r²SCAN+rVV10", "starting_structure": "a calculated one from the Alexandria database"}, "values": {"refractive_index_at_long_wavelengths": 3.46, "electronic_permittivity": 12.0, "refractive_index_at_589_nm": 4.3, "refractive_index_at_589_nm_by_polarisation": {"at 13° from c": 4.24, "along b": 4.29, "at 32° from a": 4.38}, "birefringence_at_long_wavelengths": 0.046, "birefringence_at_589_nm": 0.139, "abbe_number": null, "onset_of_direct_absorption_at_1_per_μm_eV": 1.63, "onset_above_band_gap_eV": 0.24, "onset_of_direct_absorption_at_10_per_μm_eV": 2.21, "direct_absorption_at_589_nm_per_μm": 6.8, "efficiency_of_an_ideal_solar_cell_0.5_μm_thick_by_direct_absorption_percent": 25.2}, "ground_state": {"method": "r²SCAN+rVV10", "program": "dft", "energy_above_hull_meV_per_atom": 35, "magnetic_order": "antiferromagnetic"}, "notes_on_the_results": {"notes": ["Every transition is moved up by 0.30 eV, which makes the least direct gap 1.53 eV, as in HSE06. The band gap in HSE06 is 1.40 eV, and without phonons nothing is absorbed between the two.", "The transition across r²SCAN+rVV10's least direct gap is weak: its Kane energy 2|p|²/m is 0.64 eV, as a mean over polarisations. The first transition at that point whose mean Kane energy is 1 eV or more lies 1.27 eV higher.", "Some polarisation reaches 1 per μm at 1.57 eV, and at 1.66 eV all of them do, a spread of 0.09 eV. The first polarisation lies at 5° from c and the last along b, 90° apart.", "Up to 9 eV, the mean ε₂, smoothed by 0.1 eV, has a peak of 25 at 3.6 eV.", "Light of 589 nm lies above the direct gap, so the index there is the real part of a complex one, which we haven't tested and which can change fast with the wavelength. The mean index rises by 0.3501 from 656 to 486 nm, for an Abbe number of 9.5, which doesn't count, since the crystal absorbs at or near those wavelengths.", "Sunlight (AM1.5G) offers 33.0 mA/cm² above the band gap of 1.40 eV, of which a film 500 nm thick on a mirror, with no reflection at its front, absorbs 25.0 by direct transitions. With only the radiative loss of a perfect absorber with that gap, a film's efficiency would be 25.2%.", "Spin–orbit coupling, which is left out, narrows the band gap by an estimated 0.40 eV, and may move the onsets by as much. The absorption at 589 nm could then be much stronger. A solar cell's efficiency could be far from this one."]}, "run_times": {"this_property": ["HSE06 single point with band energies (24 atoms, 12 k-points, bands at 6 k-points, spin-polarised): 56 s on 16 vCPUs (AMD EPYC).", "PBEsol+U single point (24 atoms, 4 k-points, spin-polarised): 8 s on 4 vCPUs (Intel Xeon).", "HSE06 single point (24 atoms, 12 k-points, spin-polarised): 41 s on 16 vCPUs (Intel Xeon).", "r²SCAN+rVV10 single point with independent-particle optics (24 atoms, 81 k-points, 239 bands, k·p interpolation between the k-points, spin-polarised): 2.5 min on 16 vCPUs (Intel Xeon).", "r²SCAN+rVV10 single point with independent-particle optics (24 atoms, 81 k-points, 1 k-point for the optics, 46 empty bands, spin-polarised): 80 s on 16 vCPUs (Intel Xeon).", "Together these used 89 vCPU-minutes."]}}